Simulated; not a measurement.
{"formula": "Sr6PdAu5", "space_group": "Cmmm", "property": "electric field gradients and quadrupole couplings", "method": {"name": "r²SCAN", "program": "dft", "known_error": "In our tests on 74 crystals, 83 quadrupole couplings of various elements lay typically 10% from the measured ones, and within 25% four times in five, though small ones can be far off."}, "notes": ["Spin–orbit coupling is left out, which can move the gradients at and beside Au. In our tests it moved some heavy elements' by next to nothing, and Bi's in Bi₂Se₃ by over half."], "caution": "Some of these results are doubtful; see the notes after them.", "values": {"sites": null}, "structure": {"cell": {"a": 5.35, "b": 16.052, "c": 7.6}, "sites": [["Sr", "4k", 0, 0, 0.2481], ["Sr", "8n", 0, 0.3345, 0.2486], ["Pd", "2b", 0.5, 0, 0], ["Au", "2c", 0.5, 0, 0.5], ["Au", "4i", 0, 0.1647, 0], ["Au", "4j", 0, 0.1674, 0.5]], "relaxed_in": "r²SCAN", "starting_structure": "a calculated one from the Alexandria database"}, "ground_state": {"method": "r²SCAN", "program": "dft", "energy_above_hull_meV_per_atom": 65, "magnetic_order": "none"}, "notes_on_the_results": {"notes": ["The gradients are for atoms at rest. Vzz is the tensor's principal value of largest size, in 10²¹ V/m², and η its asymmetry. C_Q is the size of eQVzz/h, for ¹⁹⁷Au, which has spin 3/2 and Q = +547 mb (Stone, IAEA, INDC(NDS)-0833, 2021). A site's number counts its element's sites in the structure's order. None is given as a value, since a gradient at Au didn't settle.", "The gradient at Au1 didn't settle, since its Vzz of about +2.14 changes by 0.69 on a coarser mesh of k-points.", "At Au2, Vzz = −2.08 along c and η = 0.09, so ¹⁹⁷Au has C_Q = 27.5 MHz and its NQR line at 13.8 MHz. A coarser mesh of k-points changes it by 12%.", "The gradient at Au3 didn't settle, since its Vzz of about −0.13 changes by 0.45 on a coarser mesh of k-points.", "By Löwdin's projections, Au2's d orbitals hold 9.70 electrons, and dxy + dx²−y² − (dxz + dyz)/2 − dz² is 0.00, with z along the axis of Vzz. These counts move charge from anions to cations, so they compare only between sites with like neighbours, and to about 0.03 electron. A positive imbalance makes Vzz more positive, but uneven p orbitals, which aren't counted, often outweigh it.", "Vzz at other sites: Sr1 −0.32 (with η = 0.92, so of unsure sign), Sr2 −0.58, Pd +0.41. Vzz at Sr and Pd is unsure, since it changes much with the k-points.", "At another element's site that isn't called unsure, a coarser mesh of k-points may change the gradient by up to a quarter, or by 0.04 × 10²¹ V/m² where it is small."]}, "run_times": {"this_property": ["r²SCAN single point with electric field gradients, 2 runs (12 atoms, 800 eV cutoff): 21 s (270 k-points) and 37 s (560 k-points) on 16 vCPUs (AMD EPYC).", "r²SCAN single point (12 atoms, 270 k-points): 13 s on 16 vCPUs (AMD EPYC).", "Together these used 19 vCPU-minutes."]}}